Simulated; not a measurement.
{"material": "amorphous As₂₉Te₅₆Se₁₅", "nominal_atomic_percent": {"As": 29.0, "Se": 15.0, "Te": 56.0}, "how_its_cells_were_made": "A learned potential (a NEP) cooled 6 melts of about 100 atoms (starting temperature 1200 K) at 0.7 K/ps, under 0.3 GPa, and another, PET-MAD, annealed them. VASP, in r²SCAN+rVV10 without spin, then relaxed each glass's atoms and volume at 0 K. The melts were cooled under a load, which was chosen to bring six trial glasses near their measured densities. So fast a quench leaves more disorder than a real glass has, and the composition may really crystallise or unmix.", "cell": "Number 1 of 6. One cell's values scatter about the glass's.", "atoms_in_the_cell": {"As": 28, "Se": 15, "Te": 55}, "structure": {"method": "A learned potential's quench, last relaxed in r²SCAN+rVV10 by our DFT code.", "cubic_cell_side_angstrom": 14.761, "positions_angstrom": {"As": [[1.92, 3.58, 1.7], [5.23, 1.93, 3.53], [1.42, 11.76, 6.96], [3.86, 11.95, 12.9], [13.31, 8.76, 4.21], [12.25, 5.58, 4.42], [11.1, 7.73, 4.81], [8.21, 4.65, 11.17], [5.7, 10.58, 0.94], [13.7, 2.23, 14.64], [9.24, 7.12, 8.47], [4.65, 9.32, 12.9], [2.62, 10.13, 5.51], [10.08, 0.42, 13.1], [5.76, 3.18, 1.41], [12.7, 10.34, 2.38], [7.91, 9.98, 14.7], [7.69, 0.62, 10.38], [8.78, 3.04, 3.82], [14.19, 8.92, 12.52], [2.94, 12.21, 2.29], [11.94, 13.3, 3.9], [0.4, 2.81, 8.69], [6.61, 1.0, 0.59], [1.75, 13.7, 5.43], [3.26, 14.49, 1.23], [8.38, 13.27, 12.7], [2.5, 7.56, 10.35]], "Se": [[10.76, 11.17, 3.54], [6.99, 9.76, 12.49], [13.5, 7.79, 14.54], [4.18, 9.36, 10.6], [0.11, 4.26, 0.24], [14.21, 6.8, 3.21], [4.0, 13.25, 4.86], [9.83, 1.52, 10.95], [5.45, 12.72, 14.71], [6.62, 3.45, 4.84], [1.42, 7.48, 12.49], [6.7, 11.41, 2.99], [9.02, 12.14, 14.74], [6.91, 0.3, 2.92], [9.93, 5.03, 9.52]], "Te": [[10.15, 12.11, 11.09], [0.69, 3.57, 4.94], [1.23, 1.09, 2.37], [1.57, 11.86, 11.02], [13.32, 3.28, 10.68], [5.3, 7.7, 4.1], [11.46, 9.18, 0.37], [14.31, 4.75, 7.16], [8.83, 2.2, 14.62], [10.03, 4.2, 5.85], [0.22, 1.49, 11.97], [1.84, 10.64, 0.3], [2.09, 8.17, 1.58], [10.13, 8.21, 11.89], [11.61, 7.79, 7.41], [1.69, 7.91, 6.56], [3.66, 3.1, 14.57], [11.42, 5.35, 1.95], [4.6, 7.06, 1.43], [11.81, 3.49, 13.41], [4.93, 10.61, 6.79], [10.25, 14.7, 5.35], [0.69, 8.87, 8.96], [8.39, 10.69, 9.36], [9.14, 6.07, 13.26], [4.71, 5.52, 12.37], [12.94, 11.75, 9.06], [8.03, 6.24, 6.33], [6.37, 6.35, 10.3], [13.97, 13.44, 0.07], [8.15, 12.83, 5.68], [13.65, 11.26, 6.45], [11.81, 2.25, 2.12], [3.26, 1.75, 7.05], [3.3, 12.92, 9.22], [7.49, 1.95, 8.14], [7.63, 9.13, 3.65], [11.46, 14.17, 1.41], [6.13, 1.88, 12.19], [12.13, 14.41, 9.08], [0.57, 12.49, 3.36], [4.16, 1.91, 10.16], [8.66, 5.15, 2.21], [12.9, 1.65, 4.73], [14.26, 0.6, 7.53], [5.6, 8.02, 7.41], [2.08, 13.93, 13.63], [12.61, 7.62, 10.8], [5.68, 0.2, 6.88], [13.24, 13.93, 12.19], [9.56, 10.79, 6.93], [4.1, 4.36, 7.19], [2.62, 3.96, 11.15], [5.47, 12.87, 10.97], [3.22, 4.98, 4.63]]}}, "density": {"method": "The volume that VASP's r²SCAN+rVV10 gave after the learned potential's quench.", "known_error": "It was about 4% under the measured density in 32 chalcogenide glasses and films.", "g_per_cm3": 5.32}, "thermal_conductivity": {"method": "Calculated by the harmonic theory of Allen and Feldman, in r²SCAN+rVV10 without spin, by our plane-wave PAW DFT code. That relaxed the cell's atoms again at its volume, to 0.003 eV/Å, and found its force constants by perturbation theory, at 300 eV and Γ. They were interpolated to 4×4×4 wavevectors. The long-ranged forces of the Born charges are left out in this cell, where the filled and empty levels at that k-point, which may be a defect's, lie within 0.5 eV, and the levels there are smeared by 0.05 eV. A mode's diffusivity sums its couplings to the others by the heat flux, and we gave that sum's delta function a Gaussian's standard deviation of 0.29 meV, which is four spacings of the lower half of the modes. The modes have Bose–Einstein statistics, and the structure is frozen at every temperature. Anharmonicity, the long free paths of sound waves, any electrons' heat and a film's interfaces are left out.", "known_error": "It usually reads low, and it failed its check on changes. For about 35 chalcogenide glasses and films at room temperature, it gave a median of about 0.75 of the measured value, and 0.6 to 1.15 for eight in ten. Most bulk selenides read about 0.7, as did Ge₂Sb₂Te₅, the best-measured film, while one laboratory's films and two Te-rich glasses mostly read high. It followed the changes among bulk Ge–Ga–Se glasses, but among like tellurides it did worse than assuming none. Other temperatures are unchecked, and many such glasses soften or crystallise below 600 K.", "at_300_k_w_per_m_k": 0.131, "along_x_y_and_z_at_300_k_w_per_m_k": [0.134, 0.105, 0.154], "by_temperature_w_per_m_k": {"100 K": 0.125, "150 K": 0.129, "200 K": 0.13, "250 K": 0.131, "300 K": 0.131, "400 K": 0.132, "500 K": 0.132, "600 K": 0.132}}, "run_times": ["r²SCAN+rVV10 relaxation, perturbation theory and Allen–Feldman sums in our DFT code (98 atoms): 1,007 s on 16 vCPUs (AMD EPYC)."]}